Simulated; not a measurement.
{"formula": "Hf3Co8Zn", "space_group": "R3m", "property": "plasma frequency and Fermi velocity", "method": {"name": "r²SCAN", "program": "The DFT code and BoltzTraP2 26.3.1", "known_error": "In our tests on 28 metals, its plasma frequencies missed the measured ones by 13% in the median and were mostly too high, most of all in the magnets Fe and FeSn, at 1.7 and 2.6 times the measured."}, "notes": ["BoltzTraP2 interpolated the bands from 396 irreducible k-points. The sums over the Fermi surface are at 300 K, without spin–orbit coupling. The plasma frequency is Drude's, unscreened. All electrons are taken to have one mean free path λ, which isn't calculated. Correlations that make electrons heavier are left out.", "These are the figures of the magnetic order that is given, and can change much with that order.", "The remaining notes are on the crystal's structure and ground state.", "r²SCAN puts the magnetic metals Cr, Fe and Co too low in energy beside many of their compounds, so one that has been made can seem unstable, most of all where that element is among its competing phases.", "r²SCAN can give a metal moments that are too large, or that the real one lacks, and can choose the wrong order."], "values": {"plasma_frequency_eV": 2.84, "rms_fermi_velocity_1e5_m_per_s": 2.02, "resistivity_times_mean_free_path_1e-16_ohm_m2": 16.2, "lowest_plasma_frequency_eV": 2.79, "highest_plasma_frequency_eV": 2.86, "resistivity_times_mean_free_path_along_best_axis_1e-16_ohm_m2": 15.5, "resistivity_times_mean_free_path_along_worst_axis_1e-16_ohm_m2": 17.7, "spin_polarisation_of_current_percent": 58}, "structure": {"cell": {"a": 4.819, "c": 23.647}, "sites": [["Hf", "3a", 0, 0, 0], ["Hf", "3a", 0, 0, 0.128], ["Hf", "3a", 0, 0, 0.5112], ["Co", "3a", 0, 0, 0.3173], ["Co", "3a", 0, 0, 0.817], ["Co", "9b", 0.1663, 0.8337, 0.4], ["Co", "9b", 0.166, 0.834, 0.9005], ["Zn", "3a", 0, 0, 0.6328]], "relaxed_in": "r²SCAN", "starting_structure": "a calculated one from the Alexandria database"}, "ground_state": {"method": "r²SCAN", "program": "dft", "energy_above_hull_meV_per_atom": 9, "magnetic_order": "ferromagnetic"}, "notes_on_the_results": {"notes": ["The plasma frequency is 2.86 eV in the ab plane and 2.79 along c, with a root mean square of 2.84.", "The resistivity times λ is 15.5 × 10⁻¹⁶ Ω m² in the ab plane and 17.7 along c, with a harmonic mean of 16.2.", "The mean plasma frequency is 2.52 eV for the majority spin and 1.30 eV for the minority spin, which add in squares. In these sums the two spins have 0.22 and 0.78 states per eV and atom, with root-mean-square velocities of 3.80 and 1.05 × 10⁵ m/s. With one relaxation time, the current's spin polarisation is 58%, in favour of the majority spin."]}, "run_times": {"this_property": ["r²SCAN single point with band energies, 5 runs (12 atoms, 784 k-points, spin-polarised): from 40 s (bands at 58 k-points) to 1.7 min (bands at 320 k-points) on 16 vCPUs (AMD EPYC), summing to 6.2 min.", "BoltzTraP2, band interpolation and Boltzmann transport, 3 runs (12 atoms, 19 bands): from 6 s (58 irreducible k-points) to 6 s (396 irreducible k-points) on 4 vCPUs (AMD EPYC), summing to 18 s.", "Together these used 1.7 vCPU-hours."]}}